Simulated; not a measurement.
{"series": "Sn in place of B at the dislocations of BP", "what_changes": "the dislocation", "about": "These values are gathered from the members' own records, and the series may have further members that aren't given here. A pair of members is compared in the methods that have both. The methods disagree on it if two put it in opposite orders, each by more than any stated margin, and it's otherwise too close to tell if one is within that margin. Signs are counted likewise. A percentage is null where the mean size is within the margin. Agreement between methods doesn't show that they're right.", "quantities": [{"quantity": "the binding energy at the best place found, with the Fermi level at mid-gap unless a note says otherwise, in eV (positive for attraction)", "methods_and_checks": ["Plane-wave PAW DFT, on periodic arrays of dislocations 1 to 4 nm apart. r²SCAN relaxed the structures, and the other methods are single points. This kind of calculation missed its small check against measurements. In Si, r²SCAN binds neutral O 44% and neutral B 90% more strongly than measured, and neutral Au 53% more weakly, though measurements average over sites. A weaker check of sites, mostly against images of nitride alloys, passed with 9 of 10: in eight cases in GaN, AlN and diamond (four from one experiment) r²SCAN puts the solute on the observed side of the core, as its size alone would, and in GaN it picks the dislocation that gathers more Al, but not the one that gathers more Mg. Binding energies in other hosts, and the charge levels, are unchecked."], "members": [{"member": "30° Shockley partial (B core)", "note": "Its charge is +1 at the core and +1 in the perfect crystal. Its record lists doubts.", "r²SCAN": 1.4, "HSE06": 1.4, "dielectric-dependent r²SCAN hybrid": 1.41}, {"member": "30° Shockley partial (P core)", "note": "Its charge is +1 at the core and +1 in the perfect crystal. Its record lists doubts.", "r²SCAN": 1.09, "HSE06": 1.07, "dielectric-dependent r²SCAN hybrid": 1.09}], "agreement": {"margin": 0.03, "all methods": {"on_each_member's_sign": {"agree": 2, "disagree": 0}, "on_each_pair's_order": {"agree": 1, "disagree": 0}}, "HSE06 against r²SCAN": {"on_each_member's_sign": {"agree": 2, "disagree": 0}, "on_each_pair's_order": {"agree": 1, "disagree": 0}, "mean_difference": -0.01, "mean_absolute_difference_as_percent_of_the_mean_size": 0.8, "mean_absolute_difference_in_changes_between_members_as_percent_of_their_mean_size": 6.5}, "dielectric-dependent r²SCAN hybrid against r²SCAN": {"on_each_member's_sign": {"agree": 2, "disagree": 0}, "on_each_pair's_order": {"agree": 1, "disagree": 0}, "mean_difference": 0.005, "mean_absolute_difference_as_percent_of_the_mean_size": 0.4, "mean_absolute_difference_in_changes_between_members_as_percent_of_their_mean_size": 3.2}}}]}